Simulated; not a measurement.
{"formula": "Cu2ZnIn2S5", "space_group": "Cm", "property": "point defect", "of": {"defect": "Zn on In's site", "site": ["In", "2a", 0.8025, 0, 0.8183]}, "method": {"name": "r²SCAN supercell at one k-point, searched from several starting structures in PBEsol, corrected for its size, and set against HSE06's band edges", "program": "VASP 6.6.1, with our DFT code for the band edges and the permittivity, and pydefect 0.10.1 for the correction"}, "notes": ["Only the nearest neighbours are listed, so longer bonds may be left out.", "The remaining notes are on the crystal's structure and ground state.", "r²SCAN puts Cu's and Ag's filled d levels too high, so such a compound's gap is typically 0.6 to 1.1 eV too narrow, and can close."], "caution": "Some of these results are doubtful; see the notes after them.", "values": {"host_band_gap_eV": 1.16, "stable_charges": [0, -1], "transition_levels": [{"charges": "0/-1", "above_valence_band_eV": 0.09, "below_conduction_band_eV": 1.07, "kind": "shallow acceptor"}], "formation_energy_with_fermi_level_at_valence_band_top_eV": {"0": 0.38, "-1": 0.46}, "formation_energy_with_fermi_level_in_mid_gap_eV": -0.11, "growth_for_these_energies": {"favours_the_defect": "most", "chemical_potentials_from_elements_at_0_K_eV": {"Zn": -1.32, "In": -1.27}, "in_equilibrium_with": ["the phases into which the crystal would decompose, in its place", "solid ZnS from the Materials Project", "solid CuInS₂ from the Materials Project", "solid Cu₂InS₃ from Alexandria"]}, "opposite_growth": {"chemical_potentials_from_elements_at_0_K_eV": {"Zn": -0.81, "In": -0.25}, "in_equilibrium_with": ["the phases into which the crystal would decompose, in its place", "solid ZnS from the Materials Project", "solid InS from the Materials Project"], "adds_to_formation_energy_eV": 0.51}}, "structure": {"cell": {"a": 20.263, "b": 3.91, "c": 5.477, "beta": 105.68}, "sites": [["Cu", "2a", 0, 0, 0], ["Cu", "2a", 0.1998, 0, 0.2017], ["Zn", "2a", 0.4062, 0, 0.4154], ["In", "2a", 0.5965, 0, 0.6031], ["In", "2a", 0.8025, 0, 0.8183], ["S", "2a", 0.1005, 0, 0.3269], ["S", "2a", 0.3004, 0, 0.5311], ["S", "2a", 0.4963, 0, 0.7749], ["S", "2a", 0.7001, 0, 0.98], ["S", "2a", 0.9073, 0, 0.1755]], "relaxed_in": "r²SCAN", "starting_structure": "a calculated one from the Materials Project"}, "ground_state": {"method": "r²SCAN", "program": "our DFT code", "energy_above_hull_meV_per_atom": 12, "magnetic_order": "none"}, "notes_on_the_results": {"notes": ["Charges from +1 to −1 were calculated, in a supercell of 50 atoms whose images lie 9.5 Å apart. There, at one mean-value k-point, away from Γ, VASP relaxed nine defect structures with PBEsol, and then, with r²SCAN, the best at each charge that the defect held. A relaxation stops, often at its first step in the second functional, once it is predicted to gain under 4 meV more in the first or 8 meV in the second, and that gain is counted. One that runs out of steps may have up to 50 meV left. The size correction (after Kumagai and Oba) uses a static permittivity of 10.5 to 10.9 by axis, from our DFT code's perturbation theory with r²SCAN. That functional gives this crystal a direct gap of only 0.32 eV, so the permittivity is a rough one, from a coarse k-mesh that avoids the points of high symmetry. Of two sites it is on the one that is lowest at a charge of −1, by 0.31 eV in PBEsol. Its other charges were started only there, and on another site its levels may differ.", "Aligned by the mean electrostatic potential, HSE06's valence-band top lies 0.69 eV below r²SCAN's, and its conduction-band bottom 0.13 eV above r²SCAN's, whose gap is 0.33 eV with the supercell's settings. Unless it is said below, a deep level stays put while those edges move, so its depth changes by that edge's shift.", "The level (0/−1) is shallow: no deeper state of its hole was found by a search that began in PBEsol, and a hydrogen-like model with a calculated band mass of 0.74 free-electron masses binds it by roughly 0.088 eV.", "At a charge of −1, it has 4 S at 2.33 to 2.38 Å, where In had 4 S at 2.47 to 2.50 Å.", "These energies put the crystal 12 meV per atom above its competing phases of other formulas, which is within the functional's error, so it is taken as level with them, which narrows the chemical potentials' range or fixes them.", "With the Fermi level less than 0.69 eV below the conduction-band bottom its energy is below zero, so it would form until it had pushed the Fermi level back."], "on_the_method": {"known_error": "This sort of defect wasn't checked systematically, but donors' levels deeper than 0.1 eV were 0.4 eV from measured ones on average, and anion vacancies' 0.6 eV; formation energies were 0.5 eV off for Schottky and Frenkel pairs, nearly all in halides, and a like calculation of neutral oxygen vacancies was 0.8 eV off."}}, "run_times": {"this_property": ["Our DFT code, r²SCAN single point (10 atoms, 48 k-points): 11 s on 4 vCPUs (Intel Xeon 6975P-C).", "Our DFT code, HSE06 single point (10 atoms, 100 k-points): 2.9 min on 16 vCPUs (AMD EPYC).", "Our DFT code, r²SCAN single point with band energies (10 atoms, 100 k-points, bands at 4 k-points): 15 s on 4 vCPUs (AMD EPYC).", "Our DFT code, r²SCAN DFPT permittivity and Born charges with their ground state (10 atoms, 48 k-points): 2.2 min on 16 vCPUs (AMD EPYC).", "Our DFT code, r²SCAN DFPT Γ-point phonons with their ground state (10 atoms, 48 k-points): 14 min on 16 vCPUs (AMD EPYC).", "pydefect, finite-size charge corrections, 8 runs: 2 to 3 s each on 4 vCPUs, summing to 19 s.", "Its runs, timed or not, include those on the perfect crystal, and any on an element, but not those behind its hull of competing phases."]}}